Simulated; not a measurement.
{"step": "HfCp2Cl2* → Hf(cyclo[CCHCHCHCH])CpCl2* + H*", "abbreviations": {"Cp": "cyclopentadienyl, C5H5"}, "face": "HfN(100)", "about": "Part of a network of reactions for the thermal atomic layer deposition of HfN on itself. The slab was cut from the crystal at rev-vdW-DF2's lattice (a = 4.529 Å), and is 6.9 Å thick, with its lowest 50% of atoms held and Hf and N outermost. In rev-vdW-DF2 it had the lowest surface energy of 6 endings with the film's own formula, of 6 low-index faces that aren't polar, each in its smallest cell. In rev-vdW-DF2's tests of this slab with Cl, CO and an adatom, a finer k-mesh than the energies' moved an energy of adsorption by up to 0.02 eV (1.1%), a wider cell (where the site was the same) by 0.01 eV (0.6%), and more held layers by 0.07 eV (3.0%), where the percentages are of those energies' mean size. Its low work function can bring the program's warning of density in the vacuum, but 7.5 Å more vacuum moved the energies of NH₃, NH₂ and Br by at most 0.001 eV (0.1% of their binding). Vibrations are taken on a rigid slab, so by the reduced mass the stretch of a bond to one of its N, other than H's, can be a quarter or more too low.", "method": "Plane-wave PAW DFT in our DFT code. rev-vdW-DF2 made the structures and vibrations, from starts that learned potentials proposed, and r²SCAN+rVV10, optB88-vdW and RPBE are single points on those structures. optB88-vdW is close kin to rev-vdW-DF2, so their agreement shows little, and RPBE has no dispersion, so it binds large fragments too weakly. A star marks what is adsorbed. Each fragment is alone in its cell on a clean face, where a film that grows is crowded and rough. Energies are electronic, with no zero-point energy unless they say so. The slab is Hf60N60, with its lowest 60 atoms held, in a cell of 1.54 nm² by 27.5 Å, with a dipole correction. Its k-mesh is 2×2 shifted for structures and 3×3 shifted for energies, which are extrapolated from a Gaussian smearing of 0.2 eV. Each energy had a search for lower electronic states. rev-vdW-DF2's also tested for a magnet, and the other methods have spin only where it found one. Wavenumbers are with the slab held still, so by the reduced mass the stretch of a bond to one of its atoms is too low, by up to about half where that atom is much the lighter. Reactants and products are each at their lowest found, and apart, from runs that aren't among those timed here. For a metal complex that any cycle doses, a whole silane, H2, O2, O3 and N2O, that is only among the forms in which it lands from the gas. Free molecules and solids were relaxed in rev-vdW-DF2 too, in cells and meshes of their own, and each method has one cutoff for them and the slab. Atoms count as bonded within 1.22 times the sum of their covalent radii plus 0.1 Å, and hollows of different stacking aren't told apart.", "search": "The learned potential PET-MAD began 18 scans and 40 guesses with the bonds half made, and refined the lowest, which it also tried at 24 other places. Another learned potential climbed from 32 copies of the lowest tops. DFT tried 4 of the lowest paths, and a lower one may exist. Moves between sites and conformers are taken to be faster than the step. One calculator jumped between all these structures, which is the likely cause of any warning on its trajectory's energy.", "known_errors": ["Against 15 barriers of small molecules on Ru, Rh, Ir and NiAl, derived from measurements (three are those of functionals that match molecular beams, one of them RPBE), the mean absolute error was 0.41 eV (46% of the mean size) in rev-vdW-DF2, 0.50 (55%) in r²SCAN+rVV10, 0.35 (39%) in optB88-vdW and 0.16 (18%) in RPBE. On average rev-vdW-DF2 put the 7 from the gas 0.56 eV (77%) too low, the 5 splittings on the surface 0.29 eV (31%) too low and the 3 recombinations 0.28 eV (22%) too high. In rev-vdW-DF2, 29 differences between them of over 0.2 eV (0.87 on average) were 58% off, and 86% had the right sign. So rev-vdW-DF2 missed our pass mark (0.2 eV and 25%, with differences under 50% off and 85% right in sign). RPBE met it. Trends between faces are barely tested. No measured case had a halogen, a precursor or a large ligand, or was on Mo or a silicide.", "In all 26 whole reactions that were checked against tabulated enthalpies (of metal halides, carbonyls and RuO₄), all four methods put the way from the gaseous precursor to the film too far uphill, by a mean 1.6 to 1.9 eV a molecule (47% to 57% of the mean size). Their spread doesn't show this error, and how it's shared among the steps is unknown.", "A random 162 steps were searched again on PET-MAD alone, about three times as hard and from another seed. In rev-vdW-DF2 its top was over 0.1 eV lower (about 14% of a typical barrier) in 24, and that much higher in 11. Only 10 of the lower ones were converged saddles that lead to the products, and those were at most 0.5 eV lower.", "As a test of the program alone, VASP made r²SCAN+rVV10 single points on the same structures for 1099 steps of smaller fragments without spin. Its barriers differed from our DFT code's by a mean 0.004 eV (0.6% of their mean size), and by at most 0.03."], "outcome": "The top is a saddle that was converged on DFT's forces, with a negative curvature along its mode. DFT relaxations from its two sides gave the structures before and after it. Those could stop at 0.05 eV/Å, so either may be a shelf and no true minimum.", "top_above_the_reactants_eV": {"rev-vdW-DF2": 0.33, "r²SCAN+rVV10": 0.27, "optB88-vdW": 0.33, "RPBE": 0.71, "range": "0.44 eV, 107% of their mean size (0.06 eV without RPBE)"}, "top_above_the_free_molecule_eV": {"rev-vdW-DF2": -1.43, "r²SCAN+rVV10": -1.99, "optB88-vdW": -1.67, "RPBE": 0.1, "range": "2.09 eV, 161% of their mean size (0.56 eV without RPBE)", "signs": "differ, but only by RPBE's"}, "reaction_energy_eV": {"rev-vdW-DF2": -1.71, "r²SCAN+rVV10": -2.08, "optB88-vdW": -1.86, "RPBE": -0.55, "range": "1.53 eV, 99% of their mean size (0.37 eV without RPBE)", "signs": "agree"}, "rates": {"about": "By transition-state theory, at kT/h over the highest in free energy of the top and the two sides, with no tunnelling, diffusion or count of equivalent paths. Where two fragments meet, a constant is per site, and is to be multiplied by both coverages. The adsorbate's atoms vibrate harmonically on a rigid slab, with imaginary modes and those under 50 cm⁻¹ raised to that, which understates the entropy of what is loosely bound.", "°C": [200, 300, 400], "forward": {"rev-vdW-DF2_zero_point_change_to_the_top_eV": -0.14, "rev-vdW-DF2_prefactor_over_the_top_at_300_°C_per_s": "6.1e+11", "log10_rate_constant_per_s": {"rev-vdW-DF2": [9.7, 10.1, 10.4], "r²SCAN+rVV10": [10.3, 10.6, 10.8], "optB88-vdW": [9.8, 10.1, 10.4], "RPBE": [5.7, 6.8, 7.6], "range": [4.6, 3.8, 3.2], "range_without_RPBE": [0.6, 0.5, 0.4]}}, "backward": {"rev-vdW-DF2_zero_point_change_to_the_top_eV": 0.05, "rev-vdW-DF2_prefactor_over_the_top_at_300_°C_per_s": "1.1e+13", "log10_rate_constant_per_s": {"rev-vdW-DF2": [-9.2, -5.4, -2.6], "r²SCAN+rVV10": [-12.6, -8.1, -5.0], "optB88-vdW": [-10.7, -6.6, -3.7], "RPBE": [-0.8, 1.6, 3.3], "range": [11.8, 9.7, 8.3], "range_without_RPBE": [3.4, 2.7, 2.4]}}, "from_the_gas": {"about": "Of an ideal gas that is trapped at every collision, and then either leaves or takes this step, on 15 sites a nm².", "collisions_per_site_and_s_at_10_Pa": [4100.0, 3800.0, 3500.0], "log10_chance_per_collision": {"rev-vdW-DF2": [0.0, 0.0, 0.0], "r²SCAN+rVV10": [0.0, 0.0, 0.0], "optB88-vdW": [0.0, 0.0, 0.0], "RPBE": [-5.6, -5.6, -5.5], "range": [5.6, 5.6, 5.5], "range_without_RPBE": [0.0, 0.0, 0.0]}}}, "in_rev-vdW-DF2": {"apart": {"HfCp2Cl2*": "Cl to 1 Hf (×2)", "Hf(cyclo[CCHCHCHCH])CpCl2*": "Hf to 4 Hf and 1 N; C to 1 Hf (×2); Cl to 1 Hf (×2)", "H*": "H to 1 Hf"}, "along_the_path": {"before": {"eV_against_the_top_on_the_structures_mesh": -0.26, "parting_C4–H5_Å": 1.14, "bonded": "C to 1 Hf; H to 1 Hf; Cl to 1 Hf (×2)"}, "top": {"eV_against_the_top_on_the_structures_mesh": 0.0, "parting_C4–H5_Å": 1.46, "bonded": "C to 1 Hf; H to 1 Hf; Cl to 1 Hf (×2)"}, "after": {"eV_against_the_top_on_the_structures_mesh": -0.53, "parting_C4–H5_Å": 2.26, "bonded": "Hf to 1 Hf; C to 1 Hf; H to 1 Hf; Cl to 1 Hf (×2)"}}, "at_the_top": {"bonds_to_the_slab_Å": {"C4–Hf(s)": [2.29], "H5–Hf(s)": [2.06], "Cl22–Hf(s)": [2.64], "Cl23–Hf(s)": [2.64]}, "own_bonds_Å": {"Hf1–C2": 2.38, "Hf1–C4": 2.39, "C2–C4": 1.47, "Hf1–H5": 2.0, "Hf1–C6": 2.38, "C4–C6": 1.47, "Hf1–C8": 2.46, "C6–C8": 1.43, "Hf1–C10": 2.46, "C2–C10": 1.43, "C8–C10": 1.41, "Hf1–C12": 2.58, "Hf1–C14": 2.49, "C12–C14": 1.43, "Hf1–C16": 2.47, "C14–C16": 1.42, "Hf1–C18": 2.49, "C16–C18": 1.42, "Hf1–C20": 2.58, "C12–C20": 1.4, "C18–C20": 1.43, "Hf1–Cl22": 2.64, "Hf1–Cl23": 2.64}, "bader_charge_e": -1.27, "bader_charges_e": {"Hf1": 1.96, "C2": -0.23, "C4": -0.4, "C6": -0.23, "C8": -0.15, "C10": -0.15, "C12": -0.13, "C14": -0.18, "C16": -0.14, "C18": -0.18, "C20": -0.12, "Cl22": -0.72, "Cl23": -0.72}, "work_function_eV": {"clean": 2.87, "with_it": 2.91}, "d_band_centre_of_the_bonded_atoms_when_clean_eV": 1.44, "largest_move_of_a_slab_atom_Å": 0.2, "wavenumbers_cm-1": "414i 35 38 50 61 79 93 112 129 138 152 181 190 213 227 244 268 270 299 315 319 460 564 600 605 630 745 760 764 772 790 795 829 829 832 833 861 873 890 908 985 997 1008 1021 1051 1055 1059 1085 1099 1119 1239 1249 1330 1350 1358 1373 1410 1418 1434 1440 3102 3102 3118 3131 3133 3135 3149 3155 3162", "structure_Å": "Hf1 0.00 0.00 3.86; C2 -2.28 0.01 3.20; H3 -2.76 -0.91 2.88; C4 -1.56 0.93 2.30; H5 -0.35 0.21 1.90; C6 -1.10 2.00 3.21; H7 -0.52 2.87 2.90; C8 -1.58 1.76 4.53; H9 -1.40 2.38 5.40; C10 -2.30 0.55 4.52; H11 -2.77 0.08 5.38; C12 1.48 -1.65 5.17; H13 1.82 -2.56 4.68; C14 0.22 -1.49 5.84; H15 -0.52 -2.26 5.99; C16 0.17 -0.15 6.32; H17 -0.63 0.28 6.91; C18 1.35 0.52 5.89; H19 1.61 1.56 6.09; C20 2.16 -0.43 5.20; H21 3.13 -0.22 4.75; Cl22 1.96 1.25 2.60; Cl23 -0.16 -2.32 2.60; Hf(s) -1.15 0.69 0.06; Hf(s) 1.98 1.46 -0.03; Hf(s) -0.36 -2.43 -0.03"}}, "notes": ["HfCp2Cl2* is taken as it lands from the gas, with no full bond from its Hf to the slab. A form with one may be much lower, and may be the one in which it lands on another face.", "Whatever has over nine atoms other than H is in a wider cell than the rest. Each energy is taken against its own cell's clean slab."], "run_times": ["a search for a fragment's poses with the learned potential PET-MAD (143 atoms): 1,351 s on 16 vCPUs (AMD EPYC).", "a search for a step's saddles with the learned potential PET-MAD (143 atoms): 1,888 s on 16 vCPUs (Intel Xeon).", "rev-vdW-DF2 search for a saddle and its ends in our DFT code, with the learned potential PET-MAD choosing the steps, 2 runs (143 atoms): 1,452 to 8,301 s each on 16 vCPUs (Intel Xeon).", "rev-vdW-DF2 relaxation of a slab in our DFT code (120 atoms): 125 s on 16 vCPUs (AMD EPYC).", "a run of our DFT code that needed more memory, 5 runs (120 to 143 atoms): 345 to 1,651 s each on 16 vCPUs (AMD EPYC, Intel Xeon).", "rev-vdW-DF2 single point on a slab in our DFT code, with a search for lower electronic states, 2 runs (120 to 143 atoms): 640 to 1,102 s each on 32 vCPUs (Intel Xeon).", "r²SCAN+rVV10 single point on a slab in our DFT code, with a search for lower electronic states, 2 runs (120 to 143 atoms): 994 to 1,048 s each on 16 vCPUs (Intel Xeon).", "optB88-vdW single point on a slab in our DFT code, with a search for lower electronic states, 2 runs (120 to 143 atoms): 267 to 323 s each on 16 vCPUs (AMD EPYC, Intel Xeon).", "RPBE single point on a slab in our DFT code, with a search for lower electronic states, 2 runs (120 to 143 atoms): 226 to 248 s each on 16 vCPUs (AMD EPYC, Intel Xeon).", "rev-vdW-DF2 single point on a slab in our DFT code, with a search for lower electronic states (120 atoms): 122 s on 16 vCPUs (AMD EPYC).", "searches for saddles and their ends with a learned potential, and not DFT (143 atoms): 15 s on one shared H100.", "rev-vdW-DF2 force constants of an adsorbate by finite differences in our DFT code, 4 runs (143 atoms): 1,479 to 6,955 s each on 32 vCPUs (AMD EPYC, Intel Xeon)."]}